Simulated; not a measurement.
{"formula": "SrThBr6", "space_group": "Pmma", "property": "point defect", "of": {"defect": "Th on Sr's site"}, "method": {"name": "DD-RSH-CAM supercell at one k-point, with the atoms held where r²SCAN+rVV10 left them after a search in PBEsol, and corrected for its size", "program": "VASP 6.6.1, with our DFT code for the band gap and the permittivities, and pydefect 0.10.1 for the correction"}, "notes": ["Charges from +2 to 0 were calculated, in a supercell of 48 atoms whose images lie 10.2 Å apart. There, at one mean-value k-point, away from Γ, VASP relaxed ten defect structures with PBEsol, and then, with r²SCAN+rVV10, the best at each charge that the defect held. A relaxation stops, often at its first step in the second functional, once it is predicted to gain under 4 meV more in the first or 8 meV in the second, and that gain is counted. One that runs out of steps may have up to 50 meV left. The size correction (after Kumagai and Oba) uses a static permittivity of 6.8 to 12.5 by axis.", "Only the nearest neighbours are listed, so longer bonds may be left out.", "The remaining notes are on the crystal's structure and ground state.", "The gap of a halide in r²SCAN+rVV10 is typically 25 to 35% too narrow, by our tests.", "With spin–orbit coupling a gap in r²SCAN+rVV10 is usually too narrow, so it needn't be nearer the real one than the gap without."], "caution": "Some of these results are doubtful; see the notes after them.", "values": {"host_band_gap_eV": 4.83, "stable_charges": [2, 1, 0], "further_charges_may_be_stable": true, "transition_levels": [{"charges": "+2/+1", "above_valence_band_eV": 4.13, "below_conduction_band_eV": 0.7}, {"charges": "+1/0", "above_valence_band_eV": null, "below_conduction_band_eV": null}]}, "structure": {"cell": {"a": 9.215, "b": 4.387, "c": 11.785}, "sites": [["Sr", "2e", 0.25, 0, 0.2379], ["Th", "2f", 0.25, 0.5, 0.7657], ["Br", "2e", 0.25, 0, 0.592], ["Br", "2f", 0.25, 0.5, 0.0487], ["Br", "4i", 0.0672, 0, 0.8638], ["Br", "4j", 0.0491, 0.5, 0.3483]], "relaxed_in": "r²SCAN+rVV10", "starting_structure": "a calculated one from the Materials Project"}, "ground_state": {"method": "r²SCAN+rVV10", "program": "our DFT code", "energy_above_hull_meV_per_atom": 32, "magnetic_order": "none"}, "notes_on_the_results": {"notes": ["VASP then ran DD-RSH-CAM on three of the defect's structures and on the perfect cell, with the atoms held. Those are the states that were stable in r²SCAN or might become so, with any other spin that lay lowest in PBEsol but that neither of the two could hold, and the hybrid hasn't tested any other charge. The valence-band top is the perfect cell's highest level, moved by r²SCAN's step from its k-point to the true top, and the gap of 4.8 eV is DD-RSH-CAM's by our DFT code. These values leave out spin–orbit coupling, which narrows the ground state's gap by 0.17 eV. DD-RSH-CAM's share of exact exchange falls from 100% at short range to 24% at long range, which is the inverse of the crystal's electronic permittivity, and is half way between at 0.4 Å. Where a band edge is made of f levels, DD-RSH-CAM's gap can be far too wide. In our tests of CeO₂ and ThO₂, whose f shells are empty, it is 5.0 and 7.3 eV, where HSE06 gives 3.6 and 6.1.", "As the Fermi level rises through the gap, the defect's charge goes from +2 to +1, then 0. (+2/+1) lies 4.13 eV above the valence-band top and 0.70 eV below the conduction-band bottom. (+1/0) isn't settled: at a charge of 0, a further electron may well be held like the one before it, but this method can't show by how much. It isn't known whether the defect can turn negative.", "Counting from the valence-band top, the study from r²SCAN+rVV10's energies, in HSE06's gap of 3.8 eV, has (+2/+1) at 2.81 eV; (+1/0) not settled. That puts (+2/+1) 1.00 eV below HSE06's conduction-band bottom. That study's energy at a charge of +1 isn't plain r²SCAN's, whose self-interaction tends to spread a carrier. The trapped electron's energy is taken from its orbital, as calculated in the same structure without that carrier.", "At a charge of +2, it has 8 Br at 2.84 to 3.18 Å, where Sr had 8 Br at 3.13 to 3.16 Å. At a charge of +1, with one unpaired electron and 84% of the atoms' spin on two Th, it has 8 Br at 2.84 to 3.15 Å, where Sr had 8 Br at 3.13 to 3.16 Å.", "With self-interaction taken out, the study in r²SCAN traps an electron 1.00 eV from the conduction-band bottom, at a charge of +1. Methods can differ by half an eV or more on such a carrier, even on one structure.", "Where Th has a partly filled d or f shell, its levels are less sure, since its structures and spins come from semilocal functionals, and a hybrid too can misplace such a shell. Much of the conduction-band bottom lies on Th, whose 5f levels r²SCAN+rVV10 misplaces, so the defect's levels are less sure than usual."], "on_the_method": {"known_error": "This sort of defect wasn't checked systematically, but donors' levels deeper than 0.1 eV were 0.4 eV from measured ones on average, and anion vacancies' 0.2 eV."}}, "run_times": {"this_property": ["Our DFT code, r²SCAN DFPT permittivity and Born charges with their ground state (16 atoms, 36 k-points, further k-points of its own for the field's response): 12 s on 16 vCPUs (AMD EPYC).", "Our DFT code, RPA@r²SCAN dielectric matrix at one q-point with its ground state (16 atoms, 2 k-points, 1,987 empty bands, 150 eV screening cutoff): 98 s on 16 vCPUs (Intel Xeon).", "Our DFT code, DD-RSH-CAM single point (16 atoms, 30 k-points): 1.9 min on 32 vCPUs (Intel Xeon).", "Our DFT code, DD-RSH-CAM's screened stand-in single point with band energies (16 atoms, 30 k-points, bands at 1 k-point): 2.9 min on 32 vCPUs (Intel Xeon).", "Our DFT code, r²SCAN single point, 2 runs (16 atoms): 13 s (24 k-points) and 20 s (84 k-points) on 4 vCPUs (AMD EPYC).", "Our DFT code, r²SCAN single point with band energies (16 atoms, 24 k-points, bands at 55 k-points): 13 s on 16 vCPUs (AMD EPYC).", "Our DFT code, r²SCAN single point with band energies (16 atoms, 24 k-points, bands at 14 k-points): 16 s on 4 vCPUs (AMD EPYC).", "Our DFT code, HSE06 single point with band energies (16 atoms, 30 k-points, bands at 1 k-point): 41 s on 32 vCPUs (AMD EPYC).", "Our DFT code, r²SCAN single point with band energies (16 atoms, 48 k-points, bands at 4 k-points): 24 s on 4 vCPUs (Intel Xeon).", "Our DFT code, r²SCAN DFPT Γ-point phonons, permittivity and Born charges with their ground state (16 atoms, 36 k-points, further k-points of its own for the field's response): 66 s on 16 vCPUs (Intel Xeon).", "pydefect, finite-size charge corrections, 16 runs: 2 to 4 s each on 4 vCPUs, summing to 35 s.", "Its runs, timed or not, include those on the perfect crystal, and the semilocal search for the defect's structures."]}}